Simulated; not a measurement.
{"formula": "Sc6Mg2N", "space_group": "Fm-3m", "property": "relaxed structure and formation energy", "method": {"name": "r²SCAN", "program": "dft", "known_error": "On alloys and other crystals with few anions or none in our tests, it missed measured formation enthalpies by 0.05 eV per atom and volumes by 1.5% on average. Its competing phases and elements may have used one too. Put on one zero, their energies agreed within 0.13 meV per atom in nine of ten, but about one magnetic run in fifty ended in another state."}, "notes": ["A learned potential took the relaxation's first steps, and DFT finished it. No distortion of lower symmetry was looked for, except any that an order of spins or orbitals brings, so the crystal may be unstable against one.", "The hull is built from a list of measured and predicted phases of these elements, in the same method. Most of those were relaxed by a learned potential and then loosely by DFT, which in a few left the potential's cell as it was.", "In our tests the cohesive energies of 22 transition metals missed by 0.4 eV per atom on average, and a compound carries its elements' errors in proportion.", "The states at the Fermi level are averaged over about 0.1 eV.", "The formation energy is relative to hcp Sc (ferromagnetic in r²SCAN, unlike the real metal; the moments lower it by about 40 meV per atom), hcp Mg and N₂ molecules.", "Our list of phases has no other structure of this formula, so none was compared."], "values": {"formation_energy_eV_per_atom": -0.477, "energy_above_hull_meV_per_atom": 33, "cohesive_energy_eV_per_atom": 4.07, "band_gap_eV": 0.0, "states_at_fermi_level_per_eV_per_atom": 0.67, "unenhanced_sommerfeld_coefficient_mJ_per_K2_per_mol_of_atoms": 1.57, "density_g_per_cm3": 2.9, "volume_Å3_per_atom": 21.18, "magnetic_order": "none", "dimensions_of_bonding": 3, "is_polar": false, "nearest_neighbours_Å": {"Sc–N": 2.21, "Sc–Mg": 3.23}, "neighbours": {"Sc": "1 N at 2.21 Å, 8 Sc (4 at 3.13 and 4 at 3.33 Å) and 4 Mg at 3.23 Å", "Mg": "12 Sc at 3.23 Å [cuboctahedron]", "N": "6 Sc at 2.21 Å [NSc₆ octahedron]"}, "lowest_mixture_of_other_formulas": [{"formula": "Sc3MgN", "space_group": "Pm-3m", "share_of_atoms": 0.556, "formation_energy_eV_per_atom": -0.901, "structure_is_from": "Alexandria"}, {"formula": "Sc4Mg3", "space_group": "I4/mmm", "share_of_atoms": 0.259, "formation_energy_eV_per_atom": -0.036, "structure_is_from": "Alexandria"}, {"formula": "Sc", "share_of_atoms": 0.185}], "energy_above_that_mixture_meV_per_atom": 33}, "structure": {"cell": {"a": 9.136}, "sites": [["Sc", "24e", 0.2423, 0, 0], ["Mg", "8c", 0.25, 0.25, 0.25], ["N", "4a", 0, 0, 0]], "relaxed_in": "r²SCAN", "before_relaxation": {"source": "a calculated one from the Alexandria database", "space_group": "Fm-3m", "cell": {"a": 9.148}, "sites": [["Sc", "24e", 0.2428, 0, 0], ["Mg", "8c", 0.25, 0.25, 0.25], ["N", "4a", 0, 0, 0]]}}, "notes_on_the_results": {"notes": ["The relaxed crystal is itself among the listed phases, one from Alexandria.", "No lower state came from starting with parallel or opposed spins."]}, "run_times": {"relaxation_and_ground_state": ["The learned potential PET-MAD, first guess at the structure, which DFT may not use (9 atoms): 12 s on 4 vCPUs (Intel Xeon).", "r²SCAN single point, 11 runs: from 5 s (9 atoms, 6×6×6 k-mesh, light settings) to 55 s (9 atoms, 6×6×6 k-mesh, spin-polarised, light settings) on 4 vCPUs, summing to 3.0 min.", "r²SCAN relaxation (9 atoms, 6×6×6 k-mesh, 5 steps): 10 s on 4 vCPUs (Intel Xeon Platinum 8375C).", "r²SCAN single point with band energies (9 atoms, 6×6×6 k-mesh, bands at 51 k-points): 11 s on 4 vCPUs (Intel Xeon 6975P-C).", "Together these used 14 vCPU-minutes."]}}